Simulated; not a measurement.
{"formula": "ZnTa2O6", "space_group": "Pbcn", "property": "point defect", "of": {"defect": "Zn on Ta's site", "site": ["Ta", "4c", 0, 0.7802, 0.25]}, "method": {"name": "r²SCAN supercell at one k-point, searched from several starting structures in PBEsol, corrected for its size, and set against HSE06's band edges", "program": "VASP 6.6.1, with our DFT code for the band edges and the permittivity, and pydefect 0.10.1 for the correction", "known_error": "This sort of defect wasn't checked systematically, but donors' levels deeper than 0.1 eV were 0.4 eV from measured ones on average, and anion vacancies' 0.6 eV; formation energies were 0.5 eV off for Schottky and Frenkel pairs, nearly all in halides, and a like calculation of neutral oxygen vacancies was 0.8 eV off."}, "notes": ["Charges from −1 to −3 were calculated, in a supercell of 144 atoms whose images lie 10.1 Å apart. There, at one mean-value k-point, away from Γ, VASP relaxed twelve defect structures with PBEsol, and then, with r²SCAN, the best at each charge that the defect held. A relaxation stops, often at its first step in the second functional, once it is predicted to gain under 4 meV more in the first or 8 meV in the second, and that gain is counted. One that runs out of steps may have up to 50 meV left. The size correction (after Kumagai and Oba) uses a static permittivity of 27 to 52 by axis. Of two sites it is on the one that is lowest at a charge of −3, by 1.09 eV in PBEsol. Its other charges were started only there, and on another site its levels may differ.", "The remaining notes are on the crystal's structure and ground state.", "In a wide-gap oxide of Ti, V, Nb, Ta, Mo or W, the gap in r²SCAN is typically 0 to 15% below the measured edge of absorption, by our tests."], "caution": "Some of these results are doubtful; see the notes after them.", "values": {"host_band_gap_eV": 4.65, "stable_charges": [0, -2, -3], "further_charges_may_be_stable": true, "transition_levels": [{"charges": "0/-2", "above_valence_band_eV": null, "below_conduction_band_eV": null}, {"charges": "-2/-3", "above_valence_band_eV": 0.99, "below_conduction_band_eV": 3.66}], "formation_energy_with_fermi_level_at_valence_band_top_eV": {"0": null, "-1": 6.96, "-2": 6.97, "-3": 7.96}, "formation_energy_with_fermi_level_in_mid_gap_eV": 0.99, "growth_for_these_energies": {"favours_the_defect": "most", "chemical_potentials_from_elements_at_0_K_eV": {"Zn": -2.18, "Ta": -8.18}, "in_equilibrium_with": ["O₂ gas at 1000 K and 1 bar", "solid Zn₃Ta₂O₈ from the Materials Project"]}, "opposite_growth": {"chemical_potentials_from_elements_at_0_K_eV": {"Zn": 0.0, "Ta": -2.04}, "in_equilibrium_with": ["elemental Zn", "solid Ta₂O₅ (structure by analogy)"], "adds_to_formation_energy_eV": 3.96}, "unpaired_electrons": {"-2": 1, "-3": 0}}, "structure": {"cell": {"a": 4.707, "b": 17.119, "c": 5.059}, "sites": [["Zn", "4c", 0, 0.1022, 0.25], ["Ta", "4c", 0, 0.444, 0.25], ["Ta", "4c", 0, 0.7802, 0.25], ["O", "8d", 0.2187, 0.4646, 0.5719], ["O", "8d", 0.2299, 0.1286, 0.5987], ["O", "8d", 0.239, 0.2106, 0.0738]], "relaxed_in": "r²SCAN", "starting_structure": "a measured one from the Crystallography Open Database"}, "ground_state": {"method": "r²SCAN", "program": "our DFT code", "energy_above_hull_meV_per_atom": 0, "magnetic_order": "none"}, "notes_on_the_results": {"notes": ["Aligned by the mean electrostatic potential, HSE06's valence-band top lies 0.80 eV below r²SCAN's, and its conduction-band bottom 0.35 eV above r²SCAN's, whose gap is 3.50 eV with the supercell's settings. These values leave out spin–orbit coupling, which narrows the ground state's gap by 0.09 eV. Unless it is said below, a deep level stays put while those edges move, so its depth changes by that edge's shift.", "The level (0/−2) isn't given: a further hole may well be held like the one before it, but this method can't show how deeply. It isn't known whether the defect can turn positive.", "At a charge of −3, it has 6 O at 2.04 to 2.13 Å, where Ta had 6 O at 1.93 to 2.05 Å. At a charge of −2, with one unpaired electron and 47% of the atoms' spin on four O and one Zn, it has 6 O at 2.03 to 2.11 Å, where Ta had 6 O at 1.93 to 2.05 Å. At a charge of −1, with two unpaired electrons and 37% of the atoms' spin on six O and one Zn, it has 6 O at 2.03 to 2.09 Å, where Ta had 6 O at 1.93 to 2.05 Å.", "The following capture's numbers are only for information, and aren't settled, since its level may in truth be shallow. At a charge of −2 the defect can capture an electron from the conduction-band bottom, which frees 3.66 eV. The atoms then move, by 0.9 amu^½ Å in mass-weighted distance, and give 0.44 eV to phonons, so the emission peaks at 3.22 eV. Of that relaxation, 0.26 eV is the correction for the cell's size, mostly for the ions' polarisation beyond it. The motion and its forces are only those within the cell. By the forces that set off that motion, the phonons' mean energy is 86 meV, and so the Huang–Rhys factor is 5.1. That makes the band 0.46 eV wide at half its height in the cold, and 0.47 eV at 300 K. The two states' parabolas cross 5.9 eV up, which is the classical barrier to capture without light. Any error in HSE06's gap passes into these energies.", "These numbers aren't settled, and are only for information. With the Fermi level at the valence-band top, the formation energy came out at 6.94 eV or less at a charge of 0. A bound isn't a run's energy, but that of the next charge with a weakly bound carrier added.", "O₂ is taken as no richer than at 1000 K and 1 bar, and all else is at 0 K. With the Fermi level less than 2.00 eV below the conduction-band bottom its energy is below zero, so it would form until it had pushed the Fermi level back.", "The depth of the level (−2/−3) is nearly all the valence-band top's move to HSE06's and the size correction, so it may in truth be shallow. Each charge's spin was chosen at a k-point that splits degenerate levels, and in PBEsol unless another came close there, so a higher one may be the true one. Only the nearest neighbours are listed, so longer bonds may be left out. In such a compound of Ta, HSE06's gap may be too wide as well as too narrow, and the levels' depths err with it. The edges' error also passes into the formation energies of charged states, and of those with a shallow or localised carrier."]}, "run_times": {"this_property": ["Our DFT code, r²SCAN single point (36 atoms, 24 k-points): 17 s on 4 vCPUs (AMD EPYC).", "Our DFT code, HSE06 single point with band energies (36 atoms, 18 k-points, bands at 5 k-points): 3.6 min on 16 vCPUs (AMD EPYC).", "Our DFT code, r²SCAN single point with band energies (36 atoms, 50 k-points, bands at 4 k-points): 11 s on 16 vCPUs (AMD EPYC).", "Our DFT code, r²SCAN DFPT Γ-point phonons, permittivity and Born charges with their ground state (36 atoms, 24 k-points, further k-points of its own for the field's response): 2.3 min on 16 vCPUs (AMD EPYC).", "pydefect, finite-size charge corrections, 27 runs: 2 to 13 s each on 4 vCPUs, summing to 1.8 min.", "Its runs, timed or not, include those on the perfect crystal, and any on an element, but not those behind its hull of competing phases."]}}